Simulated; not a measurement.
{"film": "Pt", "face": "Pt(111)", "precursor": "PtF6", "co_reactants": ["SiH4"], "about": "A calculated cycle of thermal atomic layer deposition (ALD), in growth on one face of the film itself, so it says nothing of nucleation on another material. Its values are calculated, and use a measurement only where they say so. The precursor and the process may never have been tried, and volatility wasn't calculated. * marks an adsorbed species, (g) a gas and (s) a solid. Formulas show which atoms are joined, and no multiple bonds.", "caveat": "In rev-vdW-DF2's tests of this slab with Cl, CO and an adatom, a finer k-mesh than the energies' moved an energy of adsorption by up to 0.02 eV (1.5%), a wider cell (where the site was the same) by 0.03 eV (1.7%), and more held layers by 0.04 eV (2.7%), where the percentages are of those energies' mean size.", "series": ["Thermal ALD on Pt(111) with SiH4, in which the metal's precursor changes", "Thermal ALD on Pt(111) from PtF6, in which the co-reactant changes", "Thermal ALD from PtF6 and SiH4, in which the film or its face changes"], "conditions": "PtF6 at 10 Pa for 2 s, then SiH4 at 100 Pa for 10 s, each followed by 5 s in vacuum.", "method": {"slab": "The slab was cut from the crystal at rev-vdW-DF2's lattice (a = 3.954 Å), and is 6.8 Å thick, with its lowest 50% of atoms held.", "dft": "Plane-wave PAW DFT in our DFT code. Each adsorbed fragment and each step was calculated alone on a slab about 11 to 14 Å wide. Learned potentials proposed poses and paths, and rev-vdW-DF2 gave the structures and the adsorbates' harmonic vibrations. r²SCAN+rVV10, optB88-vdW and RPBE are single points on those. optB88-vdW is close kin to rev-vdW-DF2, so their agreement shows little. RPBE has no dispersion, and can leave a molecule unbound on those structures, which acts as a false barrier to its landing, so its kinetics means little for bulky precursors.", "network": "The steps were listed by rule: the loss of each ligand, the scissions of small fragments, chosen transfers of H and of ligands, and the ways to volatile products. A step outside that list may be faster. A metal complex or silane that any of our cycles doses is taken only in the pose in which it lands, even where a step makes it on the face. Some have a form that is lower by 0.2 to about 2 eV, so such a step can be far too slow.", "rates": "Harmonic transition-state theory, on the adsorbates' own modes less a saddle's lowest, with those under 50 cm⁻¹ raised to that, and ideal gases with their full entropy. There's no tunnelling, and equivalent paths count once. Diffusion and a molecule's landing in its adsorbed state are assumed to have no barrier. An atom joins or leaves a solid, with no barrier, as a bare adatom. On a flat face a lone one usually lies well above the solid, so the last ligand may leave more easily at a real step or island. A metal atom can also do so with one of the face's O, as at a kink, and in a further run with one halogen. Either can give etching, which may or may not be real. Where DFT's layers of a compound film's own elements, or of Al or Zn, gather into islands, atoms also pass straight between those and the solids, which can speed etching as well as growth, though a step's values are a lone adatom's. Other atoms first have to leave theirs.", "simulation": "Our own mean-field rate equations, with 15 sites a nm² and nothing fitted to measurements, ran from the clean face for up to 100 cycles. Residues can go on building up for thousands, so even a growth that isn't marked as still changing may later fall, or stop. By-products never return, one with a metal, Si or B but no C or H leaves no faster than its vapour pressure in that functional allows (where it isn't also a reactant, and the calculated solids and 100 Pa of O2 can make it up; RPBE's is often many powers of ten above the others', and can give false etching), and the face keeps its structure. In a cycle, residues stay on top and block the face, and a solid that their chemical potentials favour is only noted. The precursor was also run by itself, on the steps that all its cycles on this face share, and once more with its metal's carbides, nitrides, oxides and phosphides free to grow and one atomic layer of the film within reach. Any carbon of its own can also become graphite, with no barrier, in a third such run, and in no other. In those three its own O, and its N except on a nitride, are crowded as its other fragments are. No other solid has a surface of its own, so the model can miss the growth of an oxide that ends a real window. The cycles ended sooner only where they repeated exactly, or were very slow to integrate. Any others are marked as still changing if their deposit varied by over 5% plus 0.005 atoms a nm² in the last 30, unless they swing. A swing's mean can depend on the time steps. Si or B that nothing takes up stays adsorbed, so its dose limits itself by assumption. Bare foreign adatoms that are under 1e-20 a site name no solid, unless the face also holds islands of them, or bare carbon chains.", "crowding": "A fragment's binding weakens as in DFT's layers of it, or of one with the same two or more atoms other than H, and steeply beyond the densest, which a small cell can make too sharp for a large ligand. Any other, and NH3, is raised by the layer's spreading pressure times its van der Waals footprint, and if it's volatile by at most its binding. Any attraction in DFT's layers is left out, unless single atoms gather into islands. A gas with a calculated vapour pressure counts as volatile above 1e-4 Pa, a sharp switch that can itself start or stop the growth. Only this cycle's own layers lend their curves, so another cycle on this face may crowd the same fragment differently. A molecule that may lie on top of the layer takes almost no room, so one that evaporates slowly can pile up past a layer. A metal complex's saddle is raised as its reactants are, and any other by the mean of its two sides. There are no hydrogen bonds between unlike species, so NH3 and H2O are hindered too much. In 5678 of our rev-vdW-DF2 calculations of a fragment or a saddle in a layer of another, made after this rule was chosen, the mean rise was 0.52 eV, and 0.80 eV by this rule, whose mean error was 0.50 eV (77% of the rises' mean size). 40% of those layers were of O, CO, Cl or F, and 75% on pure metals. A full layer can jam, since a step's products need their whole size in it, which can give a false lack of growth. Growth can be very sensitive to those sizes: making one residue 7% smaller cut one cycle's a hundredfold, and giving fragments that differ only in H their own sizes, in place of one, moved some onsets by over 200 K, in several functionals alike. The model also assumes that H crowds only H, that bare metal atoms crowd only each other, that a co-reactant's own O, N, halogen, Si, B, Al or Zn species crowd only each other (but for O beside a halide or oxide precursor), and that all the rest crowd each other. In DFT's layers those groups do crowd each other. The assumption stands in for a real layer's defects and for reactions on top of it, so the groups' amounts can add up to more than a real face holds. One further run has a single group."}, "checks_against_measurements": ["This model missed our pass mark against published processes (70% of each outcome right, and temperatures within 50 K, better than guessing their median and 75% in order). So did an earlier version, whose cases guided its changes. It ran at its own doses, on flat faces, and is fitted to no case, but wasn't built blind to any. Growth counted, self-limited or not, at any temperature that the paper tried, unless one foreign solid stayed favoured. The figures are rev-vdW-DF2's. Its new cases are too few for a pass. Of 6 processes that grew the metal, it grew it in 3, but all of those are just old cases with one more dose. In 6 that grew an oxide or a nitride, it grew no metal, but nothing else either. For 7 precursors, its temperatures of decomposition were a mean 219 K from the published ones (42% of the absolute temperature; +162 K with its sign), or 120 K (23%; +40 K) if their carbon can become graphite, against 85 K for guessing their median. Many of the published ones are only upper bounds, and one is disputed. On the old cases, which are no test of the changes, it grew the metal in 19 of the 24 that did (RPBE in 4, and rev-vdW-DF2 in 2 if every adsorbate crowds every other), and wrongly in 3 of the 11 that didn't. It was off by 78 K (16%; +58 K) in 18 lowest reported temperatures of growth, against 47 K for guessing, and by 267 K (50%; +255 K) in 8 of decomposition, or 126 K (24%; +37 K) with graphite, against 86 K. Temperatures outside 50 to 650 °C count as those ends, and without graphite 9 of the 15 precursors didn't decompose below 650 °C. Most of the processes that grew the metal burn the ligands of Ru, Rh or Ir, and none confirms the model's growth from a chloride, or of a silicide or an aluminide.", "The model also missed our pass mark on published processes for Co, Cu, Ni, Pt, W and four nitrides, with no silicide or aluminide among them. They were listed beforehand, but the model was then changed after runs on closely related cycles, and a few weren't calculated. In rev-vdW-DF2 it grew the metal in 13 of 15 that did (7 if every adsorbate crowds every other, and 4 in RPBE), though two of those were only a Cu precursor's own decomposition. The count stayed at 13 until more of nitrogen's steps were added, which made it 14, but that came after these results had been seen, so the gain is no test. It grew the metal in just 2 of 12 more that had been set aside as poorer tests. It grew a conducting nitride in 2 of 10 that did, and only from 450 °C. Of 28 that gave an oxide, another nitride or nothing, it wrongly grew the conductor in 11 (4 with that crowding), and nothing in 14. With O₂ or O₃ as the only co-reactant, all 12 processes of Co, Cu, Ni and W really gave oxides, but it gave the metal in 7. It was off by a mean 122 K (23% of the absolute temperature; +89 K with its sign) in 11 lowest reported temperatures of growth, most of all on the nitrides, against 79 K for guessing their median. In 11 temperatures of decomposition, many only bounds and none on Cu or Ni, it was off by 264 K (51%; +264 K), or 135 K (26%; +84 K) with graphite, against 66 K. Those figures count as 650 °C the 2 that didn't grow below that, and the 7 that didn't decompose (1 with graphite).", "Against the tabulated enthalpies of 26 whole reactions of 12 precursors (halides, carbonyls and RuO₄), for each molecule of precursor, the mean absolute error was 1.57 eV (47% of the mean size) in rev-vdW-DF2, 1.59 (47%) in r²SCAN+rVV10, 1.94 (57%) in optB88-vdW and 1.76 (52%) in RPBE. Every one was too far uphill in every method, so the methods' spread doesn't show this error. VASP repeated three of them in all but RPBE, and was a further 0.05 to 0.36 eV uphill (2% to 13% of the error). In rev-vdW-DF2, 93 differences between them of over 0.3 eV (5.1 on average) were 15% off, and 95% had the right sign. So rev-vdW-DF2 missed our pass mark (0.5 eV and 15%). For 3 that burn two precursors' ligands, the mean absolute error was 5.53 eV (8.9% of the mean size) in rev-vdW-DF2, 4.46 (7.1%) in r²SCAN+rVV10, 5.67 (9.1%) in optB88-vdW and 4.88 (7.8%) in RPBE. So rev-vdW-DF2 missed our pass mark (the same).", "Against 15 barriers of small molecules on Ru, Rh, Ir and NiAl, derived from measurements (three are those of functionals that match molecular beams, one of them RPBE), the mean absolute error was 0.41 eV (46% of the mean size) in rev-vdW-DF2, 0.50 (55%) in r²SCAN+rVV10, 0.35 (39%) in optB88-vdW and 0.16 (18%) in RPBE. On average rev-vdW-DF2 put the 7 from the gas 0.56 eV (77%) too low, the 5 splittings on the surface 0.29 eV (31%) too low and the 3 recombinations 0.28 eV (22%) too high. In rev-vdW-DF2, 29 differences between them of over 0.2 eV (0.87 on average) were 58% off, and 86% had the right sign. So rev-vdW-DF2 missed our pass mark (0.2 eV and 25%, with differences under 50% off and 85% right in sign). RPBE met it. Trends between faces are barely tested. No measured case had a halogen, a precursor or a large ligand, or was on Mo or a silicide.", "Against 9 binding energies of H, O and small molecules on Ru, Rh and Ir, derived from measurements, the mean absolute error was 0.33 eV (29% of the mean size) in rev-vdW-DF2, 0.49 (43%) in r²SCAN+rVV10, 0.33 (29%) in optB88-vdW and 0.29 (25%) in RPBE. In rev-vdW-DF2, all of them were too strong. RPBE's error is mostly that of NH₃ and two alkanes, which it binds too weakly or not at all. In rev-vdW-DF2, 7 differences between them of over 0.2 eV (0.61 on average) were 25% off, and 100% had the right sign. So rev-vdW-DF2 missed our pass mark (0.2 eV and 25%, with differences under 50% off and 85% right in sign). Trends between faces are barely tested. No measured case had a halogen, a precursor or a large ligand, or was on Mo or a compound."], "this_network": {"fragments": 27, "steps": {"with a saddle": 23, "with an estimated top": 6, "dropped, since a fragment of theirs falls apart by itself": 6, "left out for want of a value": 1}, "layers": 6, "left_out": ["PtF6* + SiH3* → PtF5* + SiH3F*"]}, "how_steps_are_given": "Each functional's list is the reaction energy and the barrier (electronic, in eV), and log10 of the rate constant per second at 200, 300 and 400 °C. All are for the bare face, and count from reactants that lie apart, so crowding changes them. A rate is the constant times each reactant's coverage, and a landing's is for one site at its dose's pressure. The bonds and the prefactor are rev-vdW-DF2's, and the prefactor goes with the electronic barrier at 300 °C. The lists of fastest steps rank only scissions, chosen transfers and desorption, and not additions or most other reverse steps, which may be faster.", "cycle": {"simulation": "rev-vdW-DF2's at 325 °C", "outcome": "self-limited growth", "its last cycle's balance for each Pt atom, to two figures, without traces but with side reactions, which an endless supply of gas can make huge": "22 PtF6(g) + 16 SiH4(g) → Pt(s) + 0.099 PtF5(g) + 21 PtF4(g) + 5.5 SiF4(g) + 11 SiF2(g) + 0.053 F2(g) + 30 H2(g) + 4.8 HF(g)", "doubt": "For its gases to leave at 325 °C, the model's crowding has to weaken their binding: SiF2's by at least 1.1 eV. On a real face they may stay, or react in another way.", "route": "One closed route along that cycle's net flows, for one unit of Pt. Others run beside it, so its net reaction needn't be the balance.", "net": {"reaction": "PtF6(g) + 3 SiH4(g) → Pt(s) + 3 SiF2(g) + 6 H2(g)", "electronic energy, and free energy at 200, 300 and 400 °C with each gas at 1 bar, in eV": {"rev-vdW-DF2": [-11.86, -15.33, -15.99, -16.65], "r²SCAN+rVV10": [-11.35, -14.81, -15.47, -16.14], "optB88-vdW": [-11.84, -15.31, -15.97, -16.63], "RPBE": [-11.24, -14.7, -15.36, -16.03]}, "agreement": "The functionals agree on the sign at 300 °C, where they differ by up to 0.63 eV, or 4% of its mean size.", "by_other_methods": {"about": "Enthalpy at 298 K, partly from measurement. The gases and the solid's free atoms are in each method, in Gaussians, with rev-vdW-DF2's vibrations. The atoms condense by their elements' measured enthalpies of sublimation (CRC Handbook, 2000), and a compound forms from its elements in rev-vdW-DF2. It has no spin–orbit coupling, whose lowering of a heavy atom would put deposition further downhill. No rate or simulation uses it. Against the tabulated enthalpies of 12 reductions of gaseous halides and oxides by H₂, the mean absolute error was 0.46 eV (20% of the mean size) in ωB97M-V, 0.55 (23%) in ωB97M(2) and 0.35 (15%) in CCSD(T). So ωB97M-V missed our pass mark (0.5 eV and 15%). On the 26 reactions by which the slabs' methods were checked, the mean absolute error was 0.72 eV (21% of the mean size) in ωB97M-V, 0.85 (25%) in ωB97M(2) and 0.32 (9.4%) in CCSD(T). On the 3 that burn ligands, the mean absolute error was 1.68 eV (2.7% of the mean size) in ωB97M-V, 1.68 (2.7%) in ωB97M(2) and 0.32 (2.1%) in CCSD(T) (on the 1 that gave a value). No scored case had Rh or Ir.", "enthalpy_at_25_°C_eV": {"CCSD(T)": -14.79, "ωB97M-V": -14.87, "ωB97M(2)": -14.08}}}, "doses": [{"dose": "PtF6", "sum": "PtF6(g) + 3/2 Si* → PtF3* + 3/2 SiF2(g)", "steps": [{"step": "PtF6(g) → PtF6*", "rev-vdW-DF2": [-3.24, 0.0, 3.7, 3.6, 3.6], "r²SCAN+rVV10": [-4.02, 0.0, 3.7, 3.6, 3.6], "optB88-vdW": [-3.43, 0.0, 3.7, 3.6, 3.6], "RPBE": [-2.19, 0.0, 3.7, 3.6, 3.6]}, {"step": "PtF6* + Si* → PtF5* + SiF*", "note": "Its top is the highest of several saddles.", "rev-vdW-DF2": [-2.73, 0.0, 13.0, 13.1, 13.1], "r²SCAN+rVV10": [-2.93, 0.02, 12.4, 12.4, 12.4], "optB88-vdW": [-2.7, 0.0, 13.0, 13.1, 13.1], "RPBE": [-2.55, 0.04, 12.2, 12.2, 12.3], "bonds_at_the_saddle": "Pt–F 1.97 Å, F–Si 2.59 Å", "log10_prefactor": 13.1}, {"step": "PtF5* → PtF4* + F*", "rev-vdW-DF2": [-0.47, 0.52, 7.6, 8.5, 9.2], "r²SCAN+rVV10": [-0.53, 0.6, 6.8, 7.9, 8.6], "optB88-vdW": [-0.47, 0.52, 7.6, 8.6, 9.2], "RPBE": [-0.43, 0.59, 6.8, 7.9, 8.7], "bonds_at_the_saddle": "Pt–F 2.41 Å", "log10_prefactor": 13.1}, {"step": "PtF4* → PtF3* + F*", "rev-vdW-DF2": [-0.02, 0.63, 6.2, 7.3, 8.2], "r²SCAN+rVV10": [0.02, 0.65, 6.0, 7.2, 8.0], "optB88-vdW": [0.05, 0.69, 5.6, 6.9, 7.8], "RPBE": [-0.09, 0.68, 5.6, 6.9, 7.8], "bonds_at_the_saddle": "Pt–F 2.40 Å", "log10_prefactor": 12.9}, {"step": "Si* + F* → SiF*", "times": "1/2", "rev-vdW-DF2": [-2.46, 0.0, 13.0, 13.0, 13.0], "r²SCAN+rVV10": [-2.59, 0.0, 12.6, 12.6, 12.6], "optB88-vdW": [-2.45, 0.0, 13.0, 13.1, 13.1], "RPBE": [-2.55, 0.0, 12.8, 12.8, 12.7], "bonds_at_the_saddle": "F–Si 2.83 Å", "log10_prefactor": 13.0}, {"step": "SiF* + F* → SiF2*", "times": "3/2", "rev-vdW-DF2": [-1.65, 0.0, 12.6, 12.5, 12.5], "r²SCAN+rVV10": [-1.62, 0.02, 12.3, 12.3, 12.3], "optB88-vdW": [-1.72, 0.0, 12.7, 12.7, 12.6], "RPBE": [-1.71, 0.02, 12.2, 12.2, 12.3], "bonds_at_the_saddle": "F–Si 2.81 Å", "log10_prefactor": 12.5}, {"step": "SiF2* → SiF2(g)", "times": "3/2", "rev-vdW-DF2": [3.31, 3.31, -17.3, -11.3, -7.2], "r²SCAN+rVV10": [3.97, 3.97, -24.3, -17.2, -12.2], "optB88-vdW": [3.28, 3.28, -16.9, -11.0, -6.9], "RPBE": [2.76, 2.76, -11.4, -6.5, -3.1], "log10_prefactor": 17.8}]}, {"dose": "SiH4", "sum": "PtF3* + 3 SiH4(g) → Pt(s) + 3/2 SiF2(g) + 6 H2(g) + 3/2 Si*", "steps": [{"step": "PtF3* → PtF2* + F*", "rev-vdW-DF2": [0.32, 0.92, 3.0, 4.7, 5.9], "r²SCAN+rVV10": [0.26, 0.87, 3.6, 5.2, 6.3], "optB88-vdW": [0.32, 0.91, 3.2, 4.8, 6.0], "RPBE": [0.42, 1.13, 0.8, 2.9, 4.3], "bonds_at_the_saddle": "Pt–F 2.33 Å", "log10_prefactor": 12.8}, {"step": "PtF2* → PtF* + F*", "rev-vdW-DF2": [-0.01, 0.28, 10.3, 10.8, 11.2], "r²SCAN+rVV10": [0.13, 0.45, 8.5, 9.3, 9.9], "optB88-vdW": [0.04, 0.3, 10.1, 10.7, 11.1], "RPBE": [-0.24, 0.06, 12.6, 12.7, 12.8], "bonds_at_the_saddle": "Pt–F 2.04 Å", "log10_prefactor": 13.3}, {"step": "SiH4(g) → SiH* + 3 H*", "times": "3", "note": "No minimum was found for SiH4*, whose pieces stand for it.", "rev-vdW-DF2": [-3.67, 0.0, 5.2, 5.1, 5.1], "r²SCAN+rVV10": [-4.39, 0.0, 5.2, 5.1, 5.1], "optB88-vdW": [-3.31, 0.0, 5.2, 5.1, 5.1], "RPBE": [-2.71, 0.0, 5.2, 5.1, 5.1]}, {"step": "SiH* → Si* + H*", "times": "3", "rev-vdW-DF2": [-0.02, 0.78, 5.2, 6.6, 7.6], "r²SCAN+rVV10": [0.02, 0.86, 4.4, 6.0, 7.0], "optB88-vdW": [0.04, 0.8, 5.0, 6.5, 7.5], "RPBE": [0.08, 0.83, 4.7, 6.2, 7.2], "bonds_at_the_saddle": "Si–H 1.55 Å", "log10_prefactor": 13.5}, {"step": "Si* + F* → SiF*", "times": "1/2", "values": "as above"}, {"step": "SiF* + F* → SiF2*", "times": "3/2", "values": "as above"}, {"step": "SiF2* → SiF2(g)", "times": "3/2", "values": "as above"}, {"step": "PtF* + H* → Pt* + HF*", "note": "Its top is the highest of several saddles.", "rev-vdW-DF2": [0.43, 0.51, 6.8, 7.7, 8.4], "r²SCAN+rVV10": [0.52, 0.56, 6.2, 7.2, 8.0], "optB88-vdW": [0.38, 0.44, 7.4, 8.3, 8.8], "RPBE": [0.33, 0.6, 5.8, 6.9, 7.7], "bonds_at_the_saddle": "Pt–F 2.07 Å, F–H 1.43 Å", "log10_prefactor": 12.2}, {"step": "HF* + Si* → SiF* + H*", "rev-vdW-DF2": [-1.97, 0.13, 10.2, 10.2, 10.2], "r²SCAN+rVV10": [-2.29, 0.17, 9.7, 9.8, 9.9], "optB88-vdW": [-1.92, 0.15, 9.9, 10.0, 10.0], "RPBE": [-1.81, 0.32, 8.2, 8.5, 8.8], "bonds_at_the_saddle": "F–Si 2.02 Å, F–H 1.11 Å", "log10_prefactor": 11.3}, {"step": "2 H* → H2*, with no saddle by assumption", "times": "6", "note": "Many starts of H2* fell apart as they relaxed on the learned potential PET-MAD, so the simulation lets it split and rejoin with no saddle, beside any path that has one. DFT didn't test that.", "reaction_energy_eV": {"rev-vdW-DF2": 0.86, "r²SCAN+rVV10": 1.13, "optB88-vdW": 0.69, "RPBE": 0.65}}, {"step": "H2* → H2(g)", "times": "6", "rev-vdW-DF2": [0.06, 0.06, 11.6, 11.6, 11.5], "r²SCAN+rVV10": [0.08, 0.08, 11.4, 11.4, 11.3], "optB88-vdW": [0.07, 0.07, 11.5, 11.5, 11.4], "RPBE": [-0.04, 0.0, 12.7, 12.4, 12.3], "log10_prefactor": 12.1}, {"step": "Pt* → Pt(s)", "reaction_energy_eV": {"rev-vdW-DF2": -1.16, "r²SCAN+rVV10": -1.13, "optB88-vdW": -1.11, "RPBE": -1.03}}]}]}, "competing_reactions": {"fastest_steps_of_each_reactant_and_ligand": {"PtF6*": [{"step": "PtF6* + Si* → PtF5* + SiF*", "values": "as above"}, {"step": "PtF6* + H* → PtF5* + HF*", "note": "Its top isn't a converged saddle, but is held where a learned potential's was.", "rev-vdW-DF2": [-0.76, 0.47, 8.3, 9.1, 9.7], "r²SCAN+rVV10": [-0.64, 0.62, 6.7, 7.8, 8.6], "optB88-vdW": [-0.78, 0.45, 8.5, 9.3, 9.9], "RPBE": [-0.73, 0.44, 8.6, 9.4, 9.9], "log10_prefactor": 13.3}, {"step": "PtF6* → PtF5* + F*", "rev-vdW-DF2": [-0.27, 0.89, 3.9, 5.5, 6.7], "r²SCAN+rVV10": [-0.34, 0.94, 3.4, 5.1, 6.4], "optB88-vdW": [-0.25, 0.87, 4.1, 5.7, 6.9], "RPBE": [0.0, 0.94, 3.4, 5.1, 6.4], "bonds_at_the_saddle": "Pt–F 2.61 Å", "log10_prefactor": 13.4}, {"step": "PtF6* → PtF6(g)", "rev-vdW-DF2": [3.24, 3.24, -16.8, -11.0, -6.9], "r²SCAN+rVV10": [4.02, 4.02, -25.1, -17.8, -12.7], "optB88-vdW": [3.43, 3.43, -18.8, -12.6, -8.3], "RPBE": [2.19, 2.19, -5.6, -1.7, 1.0], "log10_prefactor": 17.5}]}, "the_precursor_alone": {"about": "One dose and purge of the precursor on the clean face at 400 °C, in rev-vdW-DF2's simulation.", "gases_given_off_less_taken_up_per_nm2": {"PtF6(g)": -9.5, "PtF4(g)": 8.7, "PtF5(g)": 1.8, "F2(g)": 0.99, "F(g)": 0.069}, "left_on_each_nm2": {"PtF3*": 2.5, "F*": 1.5, "PtF4*": 0.61, "PtF*": 0.083}, "doubt": "For its gases to leave at 400 °C, the model's crowding has to weaken their binding: F2's by at least 1.7 eV. On a real face they may stay, or react in another way.", "one_of_its_routes": "1/4 Pt(s) + PtF6(g) → PtF5(g) + 1/4 PtF4(g)", "steps": [{"step": "PtF6(g) → PtF6*", "values": "as above"}, {"step": "PtF6* → PtF5* + F*", "values": "as above"}, {"step": "PtF5* → PtF5(g)", "rev-vdW-DF2": [3.57, 3.57, -19.2, -12.8, -8.3], "r²SCAN+rVV10": [4.24, 4.24, -26.5, -18.8, -13.4], "optB88-vdW": [3.69, 3.69, -20.6, -13.9, -9.3], "RPBE": [2.23, 2.23, -5.0, -1.1, 1.7], "log10_prefactor": 18.6}, {"step": "Pt(s) → Pt*", "times": "1/4", "reaction_energy_eV": {"rev-vdW-DF2": 1.16, "r²SCAN+rVV10": 1.13, "optB88-vdW": 1.11, "RPBE": 1.03}}, {"step": "Pt* + F* → PtF*", "times": "1/4", "rev-vdW-DF2": [-0.92, 0.17, 10.7, 11.0, 11.2], "r²SCAN+rVV10": [-0.82, 0.13, 11.1, 11.4, 11.5], "optB88-vdW": [-0.91, 0.17, 10.7, 11.0, 11.2], "RPBE": [-1.07, 0.26, 9.8, 10.3, 10.6], "bonds_at_the_saddle": "Pt–F 4.72 Å", "log10_prefactor": 12.5}, {"step": "PtF* + F* → PtF2*", "times": "1/4", "rev-vdW-DF2": [0.01, 0.29, 9.1, 9.6, 10.0], "r²SCAN+rVV10": [-0.13, 0.33, 8.7, 9.3, 9.7], "optB88-vdW": [-0.04, 0.26, 9.4, 9.9, 10.2], "RPBE": [0.24, 0.31, 8.9, 9.5, 9.9], "bonds_at_the_saddle": "Pt–F 2.04 Å", "log10_prefactor": 12.2}, {"step": "PtF2* + F* → PtF3*", "times": "1/4", "rev-vdW-DF2": [-0.32, 0.6, 6.1, 7.2, 8.0], "r²SCAN+rVV10": [-0.26, 0.61, 6.0, 7.1, 7.9], "optB88-vdW": [-0.32, 0.59, 6.2, 7.3, 8.0], "RPBE": [-0.42, 0.71, 4.9, 6.2, 7.2], "bonds_at_the_saddle": "Pt–F 2.33 Å", "log10_prefactor": 12.5}, {"step": "PtF3* + F* → PtF4*", "times": "1/4", "rev-vdW-DF2": [0.02, 0.65, 5.4, 6.6, 7.4], "r²SCAN+rVV10": [-0.02, 0.63, 5.6, 6.8, 7.6], "optB88-vdW": [-0.05, 0.64, 5.6, 6.7, 7.6], "RPBE": [0.09, 0.77, 4.1, 5.5, 6.6], "bonds_at_the_saddle": "Pt–F 2.40 Å", "log10_prefactor": 12.3}, {"step": "PtF4* → PtF4(g)", "times": "1/4", "rev-vdW-DF2": [2.74, 2.74, -11.7, -6.8, -3.4], "r²SCAN+rVV10": [3.36, 3.36, -18.2, -12.2, -7.9], "optB88-vdW": [2.87, 2.87, -13.0, -7.9, -4.3], "RPBE": [1.48, 1.48, 1.7, 4.3, 6.1], "log10_prefactor": 17.3}]}, "by_thermodynamics": {"about": "Each reactant's most favourable overall reaction by itself or with the film, whatever its rate, among the calculated solids and this network's gases, by rev-vdW-DF2's free energy at 300 °C.", "PtF6": {"reaction": "1/2 Pt(s) + PtF6(g) → 3/2 PtF4(s)", "electronic energy, and free energy at 200, 300 and 400 °C with each gas at 1 bar, in eV": {"rev-vdW-DF2": [-2.08, -0.97, -0.75, -0.54], "r²SCAN+rVV10": [-2.85, -1.74, -1.52, -1.31], "optB88-vdW": [-2.51, -1.4, -1.18, -0.97], "RPBE": [-0.98, 0.13, 0.35, 0.56]}, "agreement": "The functionals disagree on the sign at 300 °C, where they differ by up to 1.87 eV, or 197% of its mean size."}, "SiH4": {"reaction": "2 Pt(s) + SiH4(g) → Pt2Si(s) + 2 H2(g)", "electronic energy, and free energy at 200, 300 and 400 °C with each gas at 1 bar, in eV": {"rev-vdW-DF2": [-2.24, -2.74, -2.83, -2.93], "r²SCAN+rVV10": [-2.43, -2.93, -3.02, -3.12], "optB88-vdW": [-2.11, -2.61, -2.7, -2.8], "RPBE": [-2.13, -2.63, -2.72, -2.82]}, "agreement": "The functionals agree on the sign at 300 °C, where they differ by up to 0.32 eV, or 11% of its mean size."}}, "decomposition_in_the_gas": {"method": "Single points in Gaussian bases in our DFT code, on PBE0-D3(BJ) structures, for the single steps that a search with the learned potential OrbMol-v2 found likeliest. Saddles have transition-state theory's rates, and bonds that break without one a ceiling, from rejoining at every collision. The rates are for 10 Pa of the vapour in 100 Pa of N2, and are forward ones alone, so less is lost where the products rejoin. Surfaces, chains and routes of several steps aren't counted, and can be far faster. Against 5 measured rates of silanes' and aluminium alkyls' eliminations at high pressure, the rates were off by a mean factor of 18.1 in ωB97M-V, 19.8 in PBE0-D3(BJ) and 86.0 in r²SCAN-D4. As free-energy barriers, in ωB97M-V, 8 differences between them of over 0.2 eV (0.68 on average) were 29% off, and 100% had the right sign. So ωB97M-V missed our pass mark (tenfold, with differences under 50% off and 85% right in sign). No transition metal's rate was checked, nor the slowing at low pressure. These rates aren't in the simulation.", "PtF6": {"fastest_at_400_°C": "PtF6 → PtF5 + F", "log10 of a ceiling on the calculated channels' forward rate per second at 200, 300 and 400 °C": {"ωB97M-V": [-3.0, -0.1, 1.7], "PBE0-D3(BJ)": [-5.3, -1.9, 0.3], "r²SCAN-D4": [-11.3, -6.4, -3.2], "ωB97M(2)": [-4.5, -1.3, 0.8], "CCSD(T)": [-3.0, -0.2, 1.7]}}, "SiH4": {"fastest_at_400_°C": "SiH4 → SiH2 + H2", "doubts": ["This molecule is one of the check's. At 837 °C and high pressure, ωB97M-V's rate for single molecules is 7.4 times too slow."], "log10 of the calculated channels' forward rate per second at 200, 300 and 400 °C": {"ωB97M-V": [-13.9, -9.4, -6.3], "PBE0-D3(BJ)": [-14.8, -10.2, -6.9], "r²SCAN-D4": [-15.2, -10.5, -7.2], "ωB97M(2)": [-14.9, -10.2, -7.0], "CCSD(T)": [-14.4, -9.8, -6.7]}}}}, "simulated_growth": {"about": "Simulated every 25 °C. Growth is the metal's atoms a nm² in the last cycle, and counts from 0.15. It's unlimited, as in chemical vapour deposition, if it's over 30 or if a dose of the precursor by itself still deposits over a quarter as much after 200 to 1,900 s of it, on the shared steps, which lack any traps or routes that this cycle's add. That deposit may then still be changing, by tenfold or more. What one reactant deposits otherwise is named at about that share, and etching is a net loss of the metal. Such rates assume an endless supply of gas. Self-limited growth needn't be saturated, since the cycle may clear the residues that stop a reactant by itself. A window is where growth is self-limited, the metal's share of the deposit is within 9 at.% of the film's, the precursor doesn't go on depositing with its residues, and no foreign solid is named. One is named only if it's favoured at the end of every dose (in unlimited growth, of the precursor's), among the elements and the incomplete set of compounds, nearly all binary, that were calculated. The face also has to hold over one atom a nm² of each of its foreign elements, even if only in whole ligands, so a solid may be favoured within a window too. Of several, the one that gains most for each of its atoms is named, though another may be more stable. Where the cycles swing, and no solid passes that test in all of them, one that passes it in over half of them is named. All four functionals put every checked deposition from a halide, a carbonyl or RuO4 too far uphill, by about half of its enthalpy's mean size, so a lack of growth, or etching, may be false even where they agree.", "doubt": "PtF4 or PtF5 leaves as fast as its vapour pressure in the model allows at 50 to 100 °C in rev-vdW-DF2; 175 and 225 to 250 °C in r²SCAN+rVV10; 125 to 175 °C in optB88-vdW. That rate is an upper bound, and the pressure can be several powers of ten off, so any etching, onset or end of growth there is unsure. At 50 °C in rev-vdW-DF2, where no growth is given, Pt starts to deposit within 200 more cycles, though perhaps not as the pure film. A functional was run so long at one temperature at most, so growth may start late at others too. At 200 °C in r²SCAN+rVV10 the cycles don't settle, but swing, and their mean is given. Such swings need the model's uniform layer, and may not be real. Up to 400 °C the film is etched as PtF4 in only some functionals (150 and 200 to 400 °C in RPBE), so that may be their error. At 150 °C that gas's vapour pressure is about 1e-1 Pa in rev-vdW-DF2, 1e-7 Pa in r²SCAN+rVV10, 1e-4 Pa in optB88-vdW and 1e12 Pa in RPBE. Near or below the simulated amounts of Si*, DFT's layers rebuild the face or react, so their saturation is unsure, and a real face may go on reacting. Whether rev-vdW-DF2 has a window rests on which adsorbates are assumed to crowd each other.", "rev-vdW-DF2": {"outcomes": {"50 °C": "no growth of Pt, with solid Si favoured", "75 °C": "self-limited growth, with solid PtSi favoured", "100 to 125 °C": "self-limited growth", "150 to 250 °C": "no growth of Pt", "275 to 450 °C": "self-limited growth", "475 to 650 °C": "etching"}, "°C": [100, 150, 200, 250, 300, 350, 400], "Pt in a cycle": [4.5, 0.028, 0.026, 0.14, 0.72, 2.1, 4.5], "Pt from the precursor alone": [0, 0, 0, 0, 0, -4.3, -4.1], "at_50_°C_where_the_cycles_give_no_growth": {"left_on_each_nm2": {"Si*": 7.7, "SiF*": 5.5, "PtF3*": 4.3, "PtF*": 0.33}, "Pt in a cycle, as the mean of the last 20 of 200 more": 2.2, "most_limiting_step": "The face is still slowly filling with F, of which the doses remove less than they bring."}}, "r²SCAN+rVV10": {"outcomes": {"50 °C": "self-limited growth, with solid Si favoured", "75 °C": "self-limited growth, with solid PtSi favoured", "100 °C": "self-limited growth, with solid Pt2Si favoured", "125 to 175 °C": "no growth of Pt, with solid Si favoured", "200 °C": "no growth of Pt, with solid Pt2Si favoured", "225 to 500 °C": "self-limited growth", "525 to 650 °C": "etching"}, "°C": [100, 150, 200, 250, 300, 350, 400], "Pt in a cycle": [4.4, 0, 0.1, 5.4, 5.4, 6.3, 7.1], "Pt from the precursor alone": [0, 0, 0, 0, 0, -4.1, -4.1], "where_the_layer_swings_from_cycle_to_cycle_so_that_the_last_ones'_mean_is_given": "200 °C"}, "optB88-vdW": {"outcomes": {"50 to 125 °C": "no growth of Pt, with solid Si favoured", "150 to 450 °C": "self-limited growth", "475 to 650 °C": "etching"}, "°C": [100, 150, 200, 250, 300, 350, 400], "Pt in a cycle": [0, 4.5, 0.48, 0.46, 0.66, 2.3, 5.0], "Pt from the precursor alone": [0, 0, 0, 0, -4.0, -4.2, -4.2], "at_125_°C_where_the_cycles_give_no_growth": {"left_on_each_nm2": {"Si*": 7.5, "SiF*": 5.5, "PtF3*": 4.6}, "most_limiting_step": "The face is still slowly filling with F, of which the doses remove less than they bring."}}, "RPBE": {"outcomes": {"50 °C": "no growth of Pt, with solid PtSi favoured", "75 to 125 °C": "no growth of Pt", "150 °C": "etching", "175 °C": "no growth of Pt", "200 to 650 °C": "etching"}, "°C": [100, 150, 200, 250, 300, 350, 400], "Pt in a cycle": [-0.013, -0.88, -0.42, -9.0, -210, -3300, -47000], "Pt from the precursor alone": [0, 0, -0.11, -10, -220, -3400, -47000], "where_the_layer_swings_from_cycle_to_cycle_so_that_the_last_ones'_mean_is_given": "50 °C", "at_175_°C_where_the_cycles_give_no_growth": {"left_on_each_nm2": {"Si*": 16}}}, "rev-vdW-DF2, if every adsorbate crowds every other": {"50 to 125 °C": "no growth of Pt, with solid Pt2Si favoured", "150 to 650 °C": "no growth of Pt, with solid Si favoured"}, "rev-vdW-DF2, if a metal atom can join or leave the film with one halogen, as at a kink": {"50 to 75 °C": "no growth of Pt, with solid Si favoured", "100 °C": "self-limited growth", "125 to 650 °C": "etching"}}, "one_simulated_cycle": {"about": "Cycle 3 of rev-vdW-DF2's simulation at 325 °C, on each nm². Only the largest amounts are given.", "doses": [{"dose": "PtF6", "gases_given_off_less_taken_up": {"PtF6(g)": -27, "PtF4(g)": 26, "SiF2(g)": 9.5, "SiF4(g)": 6.5, "PtF5(g)": 0.12, "F2(g)": 0.064}, "left_after_its_purge": {"PtF3*": 3.1, "PtF4*": 0.92, "F*": 0.54}}, {"dose": "SiH4", "gases_given_off_less_taken_up": {"H2(g)": 36, "SiH4(g)": -20, "HF(g)": 5.8, "SiF2(g)": 3.4, "SiF4(g)": 0.18, "SiHF3(g)": 0.015}, "left_after_its_purge": {"Si*": 16}}]}, "simulated_window_up_to_400_°C": {"rev-vdW-DF2": "100 to 125 and 275 to 400 °C", "r²SCAN+rVV10": "225 to 400 °C", "optB88-vdW": "150 to 400 °C", "RPBE": "none", "agreement": "The functionals disagree on whether there is one.", "rev-vdW-DF2, if every adsorbate crowds every other": "none", "rev-vdW-DF2, if the steps whose tops weren't found have no barrier": "100 to 125 and 275 to 400 °C", "rev-vdW-DF2, if a metal atom can join or leave the film with one halogen, as at a kink": "100 °C", "caveat": "Within rev-vdW-DF2's window, a long dose of the precursor by itself favours solid PtF5. It might go on decomposing on that solid, which the model can't show, so a real window may end far lower.", "solids_within_a_cycle": "At 325 °C rev-vdW-DF2 favours solid Si after SiH4, by 1.85 eV an atom. The model keeps such atoms on top, for another dose to remove, so a real film may be less pure, or that solid.", "self-limited growth, without the window's other conditions": {"rev-vdW-DF2": "75 to 125 and 275 to 400 °C", "r²SCAN+rVV10": "50 to 100 and 225 to 400 °C", "optB88-vdW": "150 to 400 °C", "RPBE": "none"}}}